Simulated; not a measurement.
{"formula": "MoFe", "space_group": "R-3m", "property": "orbital make-up of the electronic states", "method": {"name": "r²SCAN, with Löwdin's projections of the states", "program": "our DFT code", "known_error": "In our tests on 61 crystals, our DFT code and VASP agreed within 0.05 eV on a centre and 1 point on a share nine times in ten, but another choice of orbitals often changes a share by 10 to 60% of itself, and typically moves a centre by 0.1 eV, or by 0.3 for an early metal's d and 0.7 for a metal's p."}, "notes": ["Our DFT code projects the states on free atoms' orbitals, made orthogonal by Löwdin's method, and our own script averages over energy, so counts and shares are approximate.", "A shell's centre is the mean energy of the middle 80% of its filled states, over all its element's atoms, and its marks are the means around their 10% and 90% points. Its count includes its share of the bonds, so a formally empty shell has one too.", "Energies are from the Fermi level, and states are counted down to −12 eV, or −17 for Mo 4d. A shell may have gaps between its marks, so its centre is a mean and needn't be a level. Weight in a distant band can pull a mark far out, and the centre too.", "Densities of states are of both spins, and are converged to about 5%, except beside narrow peaks and in dips. Those at the Fermi level are averaged over about 0.1 eV, so beside a steep edge they take in its tail.", "The rest of the states lies in shells that aren't named, such as most elements' outer s, or in no orbital, as between the atoms. Most metals' empty p shells aren't projected on, so their neighbours' counts and shares take in part of that weight.", "The remaining notes are on the crystal's structure and ground state.", "r²SCAN puts the magnetic metals Cr, Fe and Co too low in energy beside many of their compounds, so one that has been made can seem unstable, most of all where that element is among its competing phases.", "r²SCAN can give a metal moments that are too large, or that the real one lacks, and can choose the wrong order."], "values": {"filled_shells": {"Mo 4d": {"electrons_per_atom": 5.3, "centre_eV": -2.62, "lower_mark_eV": -4.8, "upper_mark_eV": -0.6}, "Fe 3d": {"electrons_per_atom": 6.7, "centre_eV": -2.74, "lower_mark_eV": -4.7, "upper_mark_eV": -0.9}}, "states_at_the_fermi_level_per_eV_per_atom": 0.93, "mean_states_per_eV_per_atom_in_ranges_from_the_fermi_level": {"−1.5 to 0 eV": 1.03, "−0.3 to 0 eV": 0.96, "0 to 0.3 eV": 0.92, "0 to 1.5 eV": 0.93}, "shares_at_the_fermi_level_percent": {"Mo 4d": 49, "Fe 3d": 44, "the rest": 7}, "states_at_the_fermi_level_per_eV_per_atom_of_its_element": {"Mo 4d": 0.91, "Fe 3d": 0.82}}, "structure": {"cell": {"a": 4.808, "c": 52.518}, "sites": [["Mo", "3a", 0, 0, 0], ["Mo", "6c", 0, 0, 0.0847], ["Mo", "6c", 0, 0, 0.1749], ["Mo", "6c", 0, 0, 0.2264], ["Mo", "6c", 0, 0, 0.2726], ["Mo", "6c", 0, 0, 0.326], ["Mo", "6c", 0, 0, 0.4176], ["Fe", "3b", 0, 0, 0.5], ["Fe", "18h", 0.1645, 0.8355, 0.627], ["Fe", "18h", 0.1653, 0.8347, 0.129]], "relaxed_in": "r²SCAN", "starting_structure": "a guess, made by putting other elements into another crystal's structure, and relaxing or resizing it with learned potentials"}, "ground_state": {"method": "r²SCAN", "program": "our DFT code", "energy_above_hull_meV_per_atom": 144, "magnetic_order": "antiferromagnetic"}, "notes_on_the_results": {"notes": ["Within 1.5 eV of the Fermi level the density of states, per eV and atom and averaged over about 0.1 eV, is highest (1.54) at the lower end of that range. Within 1.5 eV of the Fermi level it is lowest (0.65) at +1.15 eV."]}, "run_times": {"this_property": ["Our DFT code, r²SCAN single point with density of states (52 atoms, 9×9×9 k-mesh, 16×16×16 k-mesh for the density of states, spin-polarised): 50 min on 32 vCPUs (Intel Xeon)."]}}